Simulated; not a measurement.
{"material": "amorphous SiO₂/largely crystalline HfO₂ with an oxide layer of 50% Lu and 50% Ti", "family": "dipole layers between amorphous silica and largely crystalline hafnia", "design": {"dopant": "Lu", "codopant": "Ti", "share": 50}, "added_cations_1e14_per_cm2": {"Lu": 3.63, "Ti": 3.63}, "method": "Learned potentials made this structure. NEP89 quenched the two films, and PET-MAD relaxed them, and then, with every mass set to 25 u, melted the middle of the stack at 5000 K, held it at 3200 K for 4.5 ps, cooled it to 1400 K in 9 ps and then to 100 K, and relaxed it. r²SCAN at 500 eV (PAW, Γ point, dipole correction) then relaxed it for up to 12 steps, towards 0.12 eV/Å. Atoms tagged 0 stayed where the potentials put them, and those tagged 2 moved as one body. The undoped stacks' and crystalline oxides' values were calculated beforehand in the DFT code, with the same PAW files. A threshold shift is the vacuum step of a blank, which is the same stack with a layer of HfO₂, less this stack's.", "check_against_measurements": "This method missed its check: for six elements, differences between mean shifts were 0.32 V off, where 0.25 was allowed and predicting no change gives 0.44. That supports a large change's direction, and not its size. The other quantities are unchecked. No measured shift was compared for Lu. Measured with Ti alone, in other stacks: about +0.25 V for 1 nm of its oxide (Maeng et al., Applied Physics Letters 96, 082905, 2010).", "limits": "There is no silicon channel, gate metal or fixed charge, and the layer was put at the interface by hand. The potentials have no explicit long-range electrostatics. PET-MAD's energies favour large dipoles more than r²SCAN's do, so it probably exaggerates differences between layers. The slab's free faces can set its gap. The melt's height is fixed by an assumed volume for each oxide, which the added thickness mostly repeats.", "note": "This is one small glass. Its step scatters from glass to glass by 0.6 to 1.2 V, depending on the layer, so only the mean of many is a prediction. A state's shares are as the DFT code divides it among the atoms, and another division would give other shares.", "zero_of_the_shifts": "The blank only adds HfO₂ to HfO₂, which should shift nothing, yet its vacuum step lies 0.26 ± 0.05 V from that of the stack with no layer, for an unknown cause. So the zero of these shifts is unsure by about that much, and those from the blank were mostly more negative than the measured ones. This layer's mean shift is negative from the blank and positive from the stack with no layer, so the calculation doesn't show which way it moves a threshold.", "threshold_shift_of_all_cells_V": {"mean": -0.128, "standard_error": 0.069, "cells": 127, "mean_from_the_stack_with_no_layer": 0.135}, "r2SCAN": {"vacuum_step_hafnia_less_silica_eV": -0.347, "slab_gap_eV": 3.18, "highest_filled_state_shares": {"O": 0.95, "Si": 0.0, "Hf": 0.05, "Lu": 0.0, "Ti": 0.0}, "lowest_empty_state_shares": {"O": 0.2, "Si": 0.0, "Hf": 0.02, "Lu": 0.02, "Ti": 0.75}, "threshold_shift_V": -0.798, "largest_force_left_eV_per_angstrom": 0.075, "dopants": {"Lu": {"effective_coordination_number": 5.06, "oxygen_bond_angstrom": 2.207, "share_of_its_oxygens_on_Si": 0.55, "share_of_its_oxygens_on_Hf": 0.45}, "Ti": {"effective_coordination_number": 4.1, "oxygen_bond_angstrom": 1.869, "share_of_its_oxygens_on_Si": 0.29, "share_of_its_oxygens_on_Hf": 0.59}}, "Si_O_Si_bridges": 39, "oxygens_on_one_Si": 18, "O_O_bonds": 0}, "structure_from_the_learned_potentials": {"cell_angstrom": [10.5, 10.5, 29.0], "elements": "O O O O O O O O O Si O O Si Si O Si Si Si O O O O O O O Si O O O O O Si O O O O O O O O O O Si Si Si O Si O O O Si O O O Si Si O O Si Si Si O Si O Si Si O O Si O Si Si O Hf O O Hf Hf Hf O O Hf Hf O O O O Hf O O O O Hf Hf Hf Hf Hf O O O O Hf Hf O O O Hf O Hf O O O Hf Hf O O Hf O O Hf O Hf O O O Hf Hf O O O O O O Hf O O O O O O O O O O O Lu Ti Lu Ti Ti Lu O O O O O O O O O Ti O O Lu O O", "tags": "0110111011010100010100100010011100100001110011011111110100010000010011112111221212211112112211111122211222221222112122222212122111112212221211111111111111111111111111", "positions_angstrom": [[2.528, 2.356, 7.757], [2.966, 7.733, 10.772], [8.726, 3.246, 11.757], [9.384, 2.866, 5.484], [2.027, 0.81, 11.952], [0.632, 8.711, 10.172], [0.098, 3.309, 16.692], [5.701, 1.542, 8.142], [6.677, 2.037, 10.414], [2.149, 8.536, 9.649], [9.777, 0.232, 5.753], [8.856, 8.234, 10.548], [1.121, 2.605, 8.531], [7.161, 2.814, 11.745], [4.651, 5.591, 5.214], [5.046, 5.304, 8.368], [5.757, 1.38, 6.529], [9.729, 9.488, 9.822], [10.267, 6.33, 7.569], [6.161, 4.098, 11.831], [6.161, 8.542, 7.871], [0.676, 4.146, 8.374], [4.012, 8.648, 12.888], [8.3, 8.687, 6.202], [2.06, 7.514, 8.355], [2.782, 2.344, 6.138], [7.105, 1.068, 15.504], [6.246, 7.569, 5.428], [6.214, 5.723, 7.336], [9.585, 0.282, 10.723], [2.687, 10.1, 9.549], [8.429, 6.633, 10.457], [2.756, 3.814, 5.45], [6.211, 10.37, 6.055], [8.047, 3.979, 14.283], [10.495, 1.789, 7.689], [9.468, 9.701, 8.208], [2.093, 6.323, 6.045], [4.251, 1.66, 5.916], [5.458, 8.595, 10.564], [1.354, 2.049, 10.01], [7.09, 6.718, 9.618], [6.706, 8.83, 6.375], [8.045, 3.649, 6.07], [4.385, 7.829, 11.569], [8.914, 0.177, 18.087], [3.29, 5.213, 6.033], [5.032, 6.422, 12.045], [0.781, 9.312, 13.679], [4.68, 6.676, 9.115], [0.095, 10.476, 14.656], [5.352, 3.964, 9.224], [10.137, 9.561, 15.934], [5.235, 4.605, 14.154], [1.117, 7.121, 7.083], [6.074, 8.885, 17.681], [1.428, 1.684, 5.489], [7.371, 4.934, 5.242], [9.78, 4.975, 8.336], [2.626, 0.982, 10.493], [6.162, 5.963, 5.731], [6.855, 2.518, 6.094], [9.676, 9.382, 6.637], [8.59, 4.231, 7.51], [10.389, 1.69, 6.057], [5.894, 7.744, 9.25], [3.717, 4.89, 7.563], [0.492, 8.458, 6.392], [4.957, 4.885, 12.591], [9.354, 5.495, 9.784], [5.376, 2.347, 9.497], [3.189, 8.341, 16.862], [3.543, 9.136, 23.786], [1.746, 7.097, 19.662], [8.764, 5.153, 18.273], [2.45, 3.901, 15.325], [1.794, 2.735, 23.356], [1.795, 7.984, 23.353], [1.726, 2.35, 16.354], [7.046, 6.695, 23.722], [4.879, 3.274, 18.912], [3.543, 5.32, 22.255], [5.294, 7.983, 23.354], [1.254, 1.038, 14.958], [0.358, 3.946, 13.074], [5.798, 10.087, 14.063], [6.981, 5.753, 20.069], [0.048, 0.07, 22.255], [1.844, 5.566, 18.244], [10.429, 2.748, 19.571], [0.042, 3.886, 23.779], [5.293, 9.45, 21.966], [1.72, 1.449, 19.586], [0.147, 4.31, 18.396], [5.109, 7.006, 19.689], [8.774, 1.317, 19.647], [2.019, 4.837, 13.684], [3.545, 5.402, 20.166], [0.045, 6.696, 23.722], [3.546, 1.446, 23.728], [1.795, 4.2, 21.964], [6.739, 4.336, 18.48], [2.555, 8.4, 14.119], [8.796, 9.454, 21.962], [1.796, 1.473, 21.774], [8.798, 6.725, 21.768], [8.794, 2.733, 23.349], [0.045, 9.138, 23.78], [10.488, 9.532, 18.117], [7.041, 3.884, 23.775], [5.291, 1.471, 21.768], [7.045, 1.444, 23.719], [8.866, 6.83, 19.506], [6.291, 3.094, 14.952], [5.294, 6.722, 21.77], [8.394, 8.991, 13.815], [5.292, 2.734, 23.349], [8.794, 4.203, 21.961], [8.8, 1.474, 21.766], [0.044, 5.319, 22.254], [1.797, 6.722, 21.77], [7.044, 0.068, 22.253], [1.339, 0.67, 17.766], [3.544, 3.887, 23.781], [6.7, 8.158, 19.003], [7.043, 5.32, 22.254], [3.544, 0.069, 22.259], [0.016, 5.65, 20.095], [3.5, 9.603, 15.814], [1.922, 8.42, 17.88], [5.034, 5.644, 18.123], [3.463, 0.577, 20.046], [1.797, 9.448, 21.962], [8.796, 7.986, 23.35], [0.137, 0.208, 20.082], [3.544, 6.695, 23.726], [0.045, 1.445, 23.725], [5.292, 4.201, 21.959], [2.863, 7.229, 15.716], [7.045, 9.136, 23.779], [7.138, 0.225, 20.216], [4.616, 1.853, 15.532], [6.698, 3.905, 16.611], [7.369, 2.658, 19.246], [6.761, 8.587, 16.281], [10.499, 1.736, 11.991], [5.256, 0.226, 15.688], [8.646, 7.887, 15.717], [7.475, 0.23, 13.938], [3.582, 4.542, 18.587], [9.866, 7.88, 12.782], [0.044, 8.159, 19.754], [4.574, 8.129, 17.713], [9.255, 7.781, 17.736], [3.407, 4.427, 12.357], [9.52, 6.379, 14.299], [8.52, 6.222, 12.006], [2.328, 3.033, 18.32], [3.474, 7.978, 20.07], [5.624, 10.465, 17.671], [9.134, 4.785, 13.255], [1.631, 6.801, 13.321], [9.517, 0.812, 13.741], [5.431, 1.272, 19.513], [4.022, 1.783, 10.218], [6.878, 1.855, 13.042]]}, "structure_after_r2SCAN": {"cell_angstrom": [10.5, 10.5, 29.0], "elements": "O O O O O O O O O Si O O Si Si O Si Si Si O O O O O O O Si O O O O O Si O O O O O O O O O O Si Si Si O Si O O O Si O O O Si Si O O Si Si Si O Si O Si Si O O Si O Si Si O Hf O O Hf Hf Hf O O Hf Hf O O O O Hf O O O O Hf Hf Hf Hf Hf O O O O Hf Hf O O O Hf O Hf O O O Hf Hf O O Hf O O Hf O Hf O O O Hf Hf O O O O O O Hf O O O O O O O O O O O Lu Ti Lu Ti Ti Lu O O O O O O O O O Ti O O Lu O O", "tags": "0110111011010100010100100010011100100001110011011111110100010000010011112111221212211112112211111122211222221222112122222212122111112212221211111111111111111111111111", "positions_angstrom": [[2.528, 2.356, 7.757], [2.979, 7.783, 10.819], [8.87, 3.248, 11.689], [9.384, 2.866, 5.484], [2.067, 0.807, 11.953], [0.63, 8.686, 10.167], [0.088, 3.564, 16.803], [5.701, 1.542, 8.142], [6.698, 2.082, 10.448], [2.158, 8.534, 9.659], [9.777, 0.232, 5.753], [8.823, 8.284, 10.509], [1.121, 2.605, 8.531], [7.293, 2.897, 11.726], [4.651, 5.591, 5.214], [5.046, 5.304, 8.368], [5.757, 1.38, 6.529], [9.746, 9.501, 9.815], [10.267, 6.33, 7.569], [6.398, 4.258, 11.774], [6.161, 8.542, 7.871], [0.676, 4.146, 8.374], [4.13, 8.731, 12.941], [8.3, 8.687, 6.202], [2.06, 7.514, 8.355], [2.782, 2.344, 6.138], [7.329, 1.266, 15.57], [6.246, 7.569, 5.428], [6.214, 5.723, 7.336], [9.637, 0.264, 10.763], [2.671, 10.103, 9.528], [8.446, 6.663, 10.46], [2.756, 3.814, 5.45], [6.211, 10.37, 6.055], [8.305, 4.109, 14.309], [10.495, 1.789, 7.689], [9.468, 9.701, 8.208], [2.093, 6.323, 6.045], [4.251, 1.66, 5.916], [5.447, 8.64, 10.544], [1.382, 2.047, 10.003], [7.082, 6.728, 9.656], [6.706, 8.83, 6.375], [8.045, 3.649, 6.07], [4.412, 7.894, 11.609], [8.93, 0.375, 18.231], [3.29, 5.213, 6.033], [5.075, 6.479, 12.025], [0.906, 9.275, 13.854], [4.68, 6.679, 9.11], [0.241, 10.549, 14.736], [5.352, 3.965, 9.224], [10.173, 9.734, 16.034], [5.468, 4.736, 14.125], [1.117, 7.121, 7.083], [6.25, 9.177, 17.877], [1.428, 1.684, 5.489], [7.371, 4.934, 5.242], [9.78, 4.975, 8.336], [2.654, 0.976, 10.491], [6.162, 5.963, 5.731], [6.855, 2.518, 6.094], [9.676, 9.382, 6.637], [8.59, 4.231, 7.51], [10.389, 1.69, 6.057], [5.887, 7.753, 9.261], [3.717, 4.89, 7.563], [0.492, 8.458, 6.392], [5.147, 4.94, 12.558], [9.346, 5.515, 9.774], [5.403, 2.35, 9.511], [3.33, 8.694, 17.08], [3.553, 9.406, 23.919], [1.767, 7.352, 19.8], [8.783, 5.408, 18.407], [2.573, 3.926, 15.413], [1.804, 3.005, 23.489], [1.805, 8.254, 23.486], [1.663, 2.525, 16.512], [7.056, 6.965, 23.855], [4.903, 3.533, 18.937], [3.553, 5.59, 22.388], [5.304, 8.253, 23.487], [1.319, 1.176, 15.073], [0.523, 4.052, 13.06], [5.866, 10.297, 14.201], [6.983, 5.975, 20.192], [0.058, 0.34, 22.388], [1.863, 5.832, 18.362], [10.428, 3.005, 19.688], [0.052, 4.156, 23.912], [5.303, 9.72, 22.099], [1.722, 1.72, 19.727], [0.17, 4.57, 18.527], [5.159, 7.261, 19.817], [8.781, 1.555, 19.775], [2.295, 4.73, 13.688], [3.583, 5.628, 20.281], [0.055, 6.966, 23.855], [3.556, 1.716, 23.861], [1.805, 4.469, 22.097], [6.766, 4.594, 18.566], [2.738, 8.408, 14.266], [8.807, 9.724, 22.095], [1.806, 1.743, 21.907], [8.808, 6.995, 21.901], [8.804, 3.003, 23.482], [0.055, 9.408, 23.913], [10.52, 9.764, 18.251], [7.052, 4.154, 23.908], [5.301, 1.741, 21.901], [7.056, 1.714, 23.852], [8.877, 7.09, 19.629], [6.527, 3.301, 15.045], [5.304, 6.992, 21.903], [8.347, 9.097, 13.903], [5.303, 3.004, 23.482], [8.804, 4.473, 22.094], [8.81, 1.744, 21.899], [0.054, 5.589, 22.387], [1.807, 6.991, 21.904], [7.055, 0.338, 22.386], [1.341, 0.918, 17.9], [3.554, 4.157, 23.914], [6.859, 8.39, 19.181], [7.053, 5.59, 22.387], [3.554, 0.339, 22.392], [0.044, 5.903, 20.223], [3.658, 9.925, 16.019], [2.02, 8.728, 18.052], [5.054, 5.93, 18.224], [3.472, 0.861, 20.165], [1.807, 9.718, 22.095], [8.806, 8.256, 23.483], [0.154, 0.472, 20.213], [3.554, 6.964, 23.859], [0.055, 1.715, 23.858], [5.302, 4.471, 22.092], [3.091, 7.515, 15.997], [7.055, 9.406, 23.912], [7.143, 0.492, 20.347], [4.873, 2.117, 15.607], [6.824, 4.225, 16.668], [7.39, 2.906, 19.317], [6.897, 8.832, 16.466], [10.554, 1.794, 12.005], [5.388, 0.472, 15.838], [8.739, 8.043, 15.828], [7.545, 0.404, 14.019], [3.6, 4.824, 18.671], [9.754, 8.159, 12.763], [0.058, 8.42, 19.892], [4.714, 8.486, 17.959], [9.35, 7.977, 17.838], [3.666, 4.296, 12.337], [9.693, 6.586, 14.263], [8.628, 6.326, 12.02], [2.306, 3.299, 18.436], [3.506, 8.19, 20.221], [5.811, 10.759, 17.814], [9.365, 4.971, 13.298], [2.152, 6.689, 13.568], [9.667, 0.794, 13.731], [5.445, 1.564, 19.65], [4.051, 1.766, 10.215], [7.002, 2.013, 13.078]]}, "run_times": ["melt and quench of 2 cells with the learned potential PET-MAD, 64 runs (166 atoms): 2,174 to 5,168 s each on 4 vCPUs (AMD EPYC, Intel Xeon).", "r²SCAN relaxation, 128 runs (166 atoms): 127 to 1,199 s each on 16 vCPUs (AMD EPYC, Intel Xeon).", "HSE06 single point, 3 runs (166 atoms): 508 to 997 s each on 16 vCPUs (AMD EPYC, Intel Xeon)."]}